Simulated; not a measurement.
{"formula": "Ba3SnO", "space_group": "Pm-3m", "property": "surface energy and work function", "of": {"face": "(1 1 1)", "terminations": ["O, with Ba3Sn at 1.57 Å beneath it as cut", "Ba3Sn, with O at 1.57 Å beneath it as cut"]}, "method": {"name": "r²SCAN+rVV10 on a slab", "program": "dft", "known_error": "In our r²SCAN tests, work functions were 0.2 eV too low on average and up to 0.7 (37 faces of 16 crystals), and five elements' mean surface energies within 21% of measurement; compounds' are untested."}, "notes": ["The surface stress is rough: in our test on one face of a metal, it went from 0.8 to 1.9 N/m with the mesh and the thickness.", "The cut breaks 11.7 Ba–Sn (3.84 Å) and 5.9 Ba–O (2.72 Å) bonds per nm², for the two new faces together.", "The slab's two sides differ, so its energy and stress are their means, and any pair of numbers is in the order of the terminations.", "The slab is bare and stoichiometric. A learned potential (PET-OMat) chose its cut and starting positions, from which r²SCAN+rVV10 relaxed it, with its middle held. A reconstruction may have been missed, and no other thickness was tried.", "The values leave out spin–orbit coupling."], "caution": "The crystal's structure or ground state is in some doubt; see the notes after the results.", "structure": {"cell": {"a": 5.436}, "sites": [["Ba", "3c", 0, 0.5, 0.5], ["Sn", "1a", 0, 0, 0], ["O", "1b", 0.5, 0.5, 0.5]], "relaxed_in": "r²SCAN+rVV10", "starting_structure": "a measured one from the Crystallography Open Database", "slab": {"atoms": 25, "thickness_A": 15.7, "surface_cell": {"a": 7.69, "b": 7.69, "gamma": 60.0}}}, "values": {"mean_surface_energy_J_per_m2": 0.89, "work_function_eV": [2.93, 2.7], "mean_tensile_surface_stress_averaged_over_directions_N_per_m": 0.1, "outer_atoms_move_out_from_slab_middle_A": [{"O": -0.73}, {"Ba": 0.0, "Sn": -0.19}]}, "ground_state": {"method": "r²SCAN+rVV10", "program": "dft", "energy_above_hull_meV_per_atom": 0, "magnetic_order": "none"}, "notes_on_the_results": {"notes": ["Another cut of this face gives 0.81 J/m².", "The remaining notes are on the crystal's structure and ground state.", "The ground state's bands, in r²SCAN+rVV10, touch or overlap only slightly, and that functional can close a real gap."]}, "run_times": {"this_property": ["The learned potential PET-OMat, screening and relaxations of candidate slabs, 3 runs (at most 112 atoms): from 45 s (1 face) to 1.9 min (7 faces) on 16 vCPUs (AMD EPYC), summing to 3.5 min.", "r²SCAN+rVV10 relaxation in a fixed cell, 5 runs (cell with vacuum): from 90 s (15 atoms, 49 k-points, 6 steps) to 12 min (30 atoms, 28 k-points, 7 steps) on 16 vCPUs (AMD EPYC), summing to 23 min.", "r²SCAN+rVV10 single point, 7 runs: from 15 s (10 atoms, 600 k-points) to 2.5 min (50 atoms, 40 k-points, cell with vacuum) on 16 vCPUs (AMD EPYC), summing to 8.8 min.", "r²SCAN+rVV10 single point, 3 runs (5 atoms): from 21 s (1,200 k-points) to 51 s (1,360 k-points) on 4 vCPUs (AMD EPYC), summing to 2.0 min.", "Together these used 9.6 vCPU-hours.", "These runs were for 5 cuts of its faces together."]}}